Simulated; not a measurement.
{"formula": "Ca2CrNb2O8", "space_group": "P-1", "property": "electric field gradients and quadrupole couplings", "method": {"name": "r²SCAN+U (U = 1 eV on Cr)", "program": "dft", "known_error": "In our tests on 74 crystals, none a known magnet or with a U, 83 quadrupole couplings lay typically 10% from the measured ones, but small ones can be far off, and in four salts with nearly degenerate d orbitals Fe's Mössbauer splittings were mostly 1.6 to 3 times too large."}, "notes": ["The gradients are for atoms at rest. Vzz is the tensor's principal value of largest size. A coupling is the size of eQVzz/h, for the isotope's tabulated quadrupole moment Q (Stone, IAEA, INDC(NDS)-0833, 2021). A site's number counts its element's sites in the structure's order.", "The gradients are those of the magnetic state, whose order, uneven filling of the orbitals or slight distortion can give a site a gradient or an asymmetry that the structure's symmetry forbids. Where it makes a site's atoms differ, the largest is given. An NQR line leaves out the hyperfine field of that order, which would split it.", "The remaining notes are on the crystal's structure and ground state.", "In our tests on oxides, the gap in r²SCAN with a U missed measured ones by 0.5 eV on average, and was about as often too wide as too narrow.", "r²SCAN+U can choose the wrong magnetic order, or give one to a crystal that really has none."], "caution": "Some of these results are doubtful; see the notes after them.", "structure": {"cell": {"a": 5.374, "b": 6.507, "c": 9.759, "alpha": 105.47, "beta": 90.71, "gamma": 92.32}, "sites": [["Ca", "2i", 0.2471, 0.0404, 0.4158], ["Ca", "2i", 0.2539, 0.6166, 0.5833], ["Cr", "2i", 0.2623, 0.8464, 0.9928], ["Nb", "2i", 0.2428, 0.493, 0.2309], ["Nb", "2i", 0.2477, 0.2174, 0.7718], ["O", "2i", 0.0096, 0.3569, 0.6288], ["O", "2i", 0.0394, 0.2708, 0.1286], ["O", "2i", 0.0945, 0.735, 0.1479], ["O", "2i", 0.1605, 0.9583, 0.6317], ["O", "2i", 0.3336, 0.3553, 0.3721], ["O", "2i", 0.4088, 0.0708, 0.8898], ["O", "2i", 0.4286, 0.5086, 0.8564], ["O", "2i", 0.4938, 0.7606, 0.3717]], "relaxed_in": "r²SCAN+U (U = 1 eV on Cr)", "starting_structure": "a calculated one from the Materials Project"}, "values": {"sites": {"Ca1": {"Vzz_1e21_V_per_m2": -4.19, "asymmetry": 0.81, "isotope": "43Ca", "quadrupole_coupling_size_MHz": 4.13, "highest_NQR_line_MHz": 0.823}, "Ca2": {"Vzz_1e21_V_per_m2": 4.05, "asymmetry": 0.83, "isotope": "43Ca", "quadrupole_coupling_size_MHz": 3.99, "highest_NQR_line_MHz": 0.792}, "Cr": {"Vzz_1e21_V_per_m2": 2.33, "asymmetry": 0.82, "isotope": "53Cr", "quadrupole_coupling_size_MHz": 8.46, "highest_NQR_line_MHz": 4.68}, "Nb1": {"Vzz_1e21_V_per_m2": -6.9, "asymmetry": 0.45, "Vzz_axis": "at 48° to its shortest bond (to O)", "isotope": "93Nb", "quadrupole_coupling_size_MHz": 53.4, "highest_NQR_line_MHz": 8.75}, "Nb2": {"Vzz_1e21_V_per_m2": 4.93, "asymmetry": 0.79, "Vzz_axis": "towards a neighbouring O", "isotope": "93Nb", "quadrupole_coupling_size_MHz": 38.2, "highest_NQR_line_MHz": 6.03}, "O1": {"Vzz_1e21_V_per_m2": -2.71, "asymmetry": 0.5, "isotope": "17O", "quadrupole_coupling_size_MHz": 1.67, "highest_NQR_line_MHz": 0.481}, "O2": {"Vzz_1e21_V_per_m2": -1.4, "asymmetry": 0.28, "isotope": "17O", "quadrupole_coupling_size_MHz": 0.867, "highest_NQR_line_MHz": 0.256}, "O3": {"Vzz_1e21_V_per_m2": 2.24, "asymmetry": 0.93, "isotope": "17O", "quadrupole_coupling_size_MHz": 1.39, "highest_NQR_line_MHz": 0.372}, "O4": {"Vzz_1e21_V_per_m2": 1.27, "asymmetry": 0.84, "isotope": "17O", "quadrupole_coupling_size_MHz": 0.784, "highest_NQR_line_MHz": 0.213}, "O5": {"Vzz_1e21_V_per_m2": 2.04, "asymmetry": 0.81, "isotope": "17O", "quadrupole_coupling_size_MHz": 1.26, "highest_NQR_line_MHz": 0.345}, "O6": {"Vzz_1e21_V_per_m2": -2.03, "asymmetry": 0.54, "isotope": "17O", "quadrupole_coupling_size_MHz": 1.26, "highest_NQR_line_MHz": 0.359}, "O7": {"Vzz_1e21_V_per_m2": 2.27, "asymmetry": 0.43, "isotope": "17O", "quadrupole_coupling_size_MHz": 1.41, "highest_NQR_line_MHz": 0.408}, "O8": {"Vzz_1e21_V_per_m2": -2.82, "asymmetry": 0.63, "isotope": "17O", "quadrupole_coupling_size_MHz": 1.74, "highest_NQR_line_MHz": 0.491}}}, "ground_state": {"method": "r²SCAN+U", "program": "dft", "energy_above_hull_meV_per_atom": 122, "magnetic_order": "antiferromagnetic"}, "notes_on_the_results": {"notes": ["By Löwdin's projections, Nb1's d orbitals hold 3.09 electrons, and dxy + dx²−y² − (dxz + dyz)/2 − dz² is −0.07, with z along the axis of Vzz; Nb2's d orbitals hold 3.05 electrons, and dxy + dx²−y² − (dxz + dyz)/2 − dz² is 0.00, with z along the axis of Vzz. These counts move charge from anions to cations, so they compare only between sites with like neighbours, and to about 0.03 electron. A positive imbalance makes Vzz more positive, but uneven p orbitals, which aren't counted, often outweigh it.", "Where the asymmetry is near 1, Vzz's sign and axis say little.", "The remaining notes are on the crystal's structure and ground state.", "The lowest calculated mixture of competing phases rests on the fitted energy of Cr, with which that metal's compounds are usually off by 0.1 eV for each of its atoms, and seldom by over 0.3. Alloys and other metal-rich compounds of Cr are left out in r²SCAN+U, and one of them might lower the mixture.", "The electrons with a U may settle in several states, and this is the lowest that a search found in this cell."]}, "run_times": {"this_property": ["r²SCAN+U single point with electric field gradients (26 atoms, 120 k-points, spin-polarised): 97 s on 16 vCPUs (AMD EPYC).", "r²SCAN+U single point (26 atoms, 120 k-points, spin-polarised): 2.4 min on 16 vCPUs (AMD EPYC).", "Together these used 64 vCPU-minutes."]}}